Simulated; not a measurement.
{"formula": "UAu2Al", "space_group": "Pnma", "property": "surface energy and work function", "of": {"face": "(0 1 0)", "terminations": ["UAl, with Au at 1.42 Å beneath it as cut", "Au, with Au at 0.62 Å beneath it as cut"]}, "method": {"name": "r²SCAN on a slab", "program": "dft", "known_error": "In our r²SCAN tests on four faces of Fe and Ni, work functions were 0.25 to 1.0 eV too low, and Fe's mean surface energy matched measurement; other magnets' are untested."}, "notes": ["The slab was started in the crystal's magnetic order, and no other was tried at the face.", "Its f electrons can settle in other orbitals than the crystal's, which isn't checked directly. In our tests that moved a metal's surface energy by about 0.1 J/m², and made an oxide's far too high.", "The surface stress is rough: in our test on one face of a metal, it went from 0.8 to 1.9 N/m with the mesh and the thickness.", "The moments are sizes, for each element's outermost atoms, however deep those lie. Each is within a sphere whose radius is about 0.4 of its atom's shortest bond, so a change in that bond at the face changes the value by that alone.", "The cut breaks 16.8 U–Au (3.06 to 3.45 Å), 12.6 Au–Al (2.62 to 2.79 Å) and 4.2 Au–Au (2.85 Å) bonds per nm², for the two new faces together.", "The slab's two sides differ, so its energy and stress are their means, and any pair of numbers is in the order of the terminations.", "The slab is bare and stoichiometric. A learned potential (PET-OMat) chose its cut and starting positions, from which r²SCAN relaxed it, with its middle held. A reconstruction may have been missed, and no other thickness was tried.", "The values leave out spin–orbit coupling.", "The remaining notes are on the crystal's structure and ground state.", "A partly filled 5f shell has several states in r²SCAN, and a calculation can end in one that is up to 0.1 eV per atom above the lowest, with another gap and another ranking of the magnetic orders. In our tests, r²SCAN's volumes for metals with moments on uranium ran from 4% too small to 7% too large.", "DFT can miss strong correlation in the 5f bands of uranium, so the real states at the Fermi level may be quite different.", "r²SCAN can give a metal moments that are too large, or that the real one lacks, and can choose the wrong order."], "caution": "Some of these results are doubtful; see the notes after them.", "values": {"mean_surface_energy_J_per_m2": 1.36, "work_function_eV": [3.33, 4.36], "mean_tensile_surface_stress_averaged_over_directions_N_per_m": 0.0, "outer_atoms_move_out_from_slab_middle_A": [{"U": -0.18, "Al": -0.14}, {"Au": -0.14}], "moment_within_spheres_of_topmost_atoms_μB": [{"U": 2.7}, {"U": 2.58}], "their_moment_within_spheres_in_the_crystal_μB": [{"U": 2.56}, {"U": 2.56}]}, "structure": {"cell": {"a": 8.456, "b": 6.94, "c": 5.632}, "sites": [["U", "4c", 0.0589, 0.25, 0.1559], ["Au", "8d", 0.1732, 0.0449, 0.6257], ["Al", "4c", 0.3901, 0.25, 0.8428]], "relaxed_in": "r²SCAN", "starting_structure": "a calculated one from the Materials Project", "slab": {"atoms": 32, "thickness_A": 13.9, "surface_cell": {"a": 5.63, "b": 8.46, "gamma": 90.0}}}, "ground_state": {"method": "r²SCAN", "program": "dft", "energy_above_hull_meV_per_atom": 44, "magnetic_order": "antiferromagnetic"}, "notes_on_the_results": {"notes": ["Those differ slightly, which adds to the error of any difference between the runs, and can by itself fail a check.", "Relaxing moves Au atoms by up to 1.2 Å, so the values are of a face that has rearranged, and may no longer end as it was cut.", "Another cut of this face gives 1.5 J/m².", "The remaining notes are on the crystal's structure and ground state.", "The ground state's moments on uranium are the spins alone, without the orbital moments that spin–orbit coupling brings. The real moments on uranium, and their order, may be quite different, and in many such metals they vanish."]}, "run_times": {"this_property": ["The learned potential PET-OMat, first guess at the structure, which DFT may not use (16 atoms): 11 s on 4 vCPUs (Intel Xeon).", "The learned potential PET-OMat, screening and relaxations of candidate slabs, 3 runs (at most 96 atoms): from 44 s (1 face) to 3.1 min (12 faces) on 16 vCPUs, summing to 5.0 min.", "r²SCAN relaxation in a fixed cell, with its SCF unconverged (32 atoms, 30 k-points, spin-polarised, cell with vacuum, 3 steps): 22 min on 16 vCPUs (Intel Xeon).", "r²SCAN relaxation in a fixed cell (32 atoms, 30 k-points, spin-polarised, cell with vacuum, 6 steps): 37 min on 32 vCPUs (AMD EPYC).", "r²SCAN relaxation in a fixed cell (32 atoms, 42 k-points, spin-polarised, cell with vacuum, 5 steps): 32 min on 16 vCPUs (Intel Xeon).", "r²SCAN single point, with its SCF unconverged, 2 runs (32 atoms, spin-polarised, cell with vacuum): 14 min (56 k-points) and 27 min (80 k-points) on 16 vCPUs (AMD EPYC).", "r²SCAN single point, 2 runs (32 atoms, spin-polarised, cell with vacuum): 33 min (56 k-points) and 59 min (80 k-points) on 32 vCPUs (Intel Xeon).", "r²SCAN single point, 6 runs (spin-polarised): from 81 s (16 atoms, 640 k-points) to 11 min (32 atoms, 70 k-points, cell with vacuum) on 16 vCPUs, summing to 25 min.", "r²SCAN relaxation in a fixed cell, 3 runs (32 atoms, spin-polarised, cell with vacuum): from 3.0 min (42 k-points, 5 steps) to 27 min (35 k-points, 15 steps) on 16 vCPUs, summing to 38 min.", "Together these used 112 vCPU-hours.", "These runs were for 5 cuts of its faces together."]}}